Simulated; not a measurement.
{"formula": "MgCdTeSe", "space_group": "R3m", "property": "point defect", "of": {"defect": "F on Se's site"}, "method": {"name": "r²SCAN+rVV10 supercell at one k-point, searched from several starting structures in PBEsol, corrected for its size, and set against HSE06's band edges", "program": "VASP 6.6.1, with our DFT code for the band edges and the permittivity, and pydefect 0.10.1 for the correction"}, "notes": ["Charges from +1 to −1 were calculated, in a supercell of 48 atoms whose images lie 11.7 Å apart. There, at one mean-value k-point, away from Γ, VASP relaxed 14 defect structures with PBEsol, and then, with r²SCAN+rVV10, the best at each charge that the defect held. A relaxation stops, often at its first step in the second functional, once it is predicted to gain under 4 meV more in the first or 8 meV in the second, and that gain is counted. One that runs out of steps may have up to 50 meV left. The size correction (after Kumagai and Oba) uses a static permittivity of 8.5.", "Only the nearest neighbours are listed, so longer bonds may be left out.", "The remaining notes are on the crystal's structure and ground state.", "The gap in r²SCAN+rVV10 is typically 20 to 30% too narrow, by our tests.", "With spin–orbit coupling a gap in r²SCAN+rVV10 is usually too narrow, so it needn't be nearer the real one than the gap without."], "caution": "Some of these results are doubtful; see the notes after them.", "structure": {"cell": {"a": 4.409, "c": 21.656}, "sites": [["Mg", "3a", 0, 0, 0], ["Cd", "3a", 0, 0, 0.4864], ["Te", "3a", 0, 0, 0.8709], ["Se", "3a", 0, 0, 0.364]], "relaxed_in": "r²SCAN+rVV10", "starting_structure": "a calculated one from the Alexandria database"}, "values": {"host_band_gap_eV": 1.83, "stable_charges": [1, -1], "transition_levels": [{"charges": "+1/-1", "above_valence_band_eV": 1.06, "below_conduction_band_eV": 0.77}], "formation_energy_with_fermi_level_at_valence_band_top_eV": {"+1": 0.88, "0": 2.17, "-1": 3.0}, "formation_energy_with_fermi_level_in_mid_gap_eV": 1.8, "growth_for_these_energies": {"favours_the_defect": "most", "chemical_potentials_from_elements_at_0_K_eV": {"F": -5.3, "Se": -1.92}, "in_equilibrium_with": ["the phases into which the crystal would decompose, in its place", "elemental Cd", "solid CdTe from the Materials Project", "solid MgSe from the Materials Project", "solid MgF₂ from the Materials Project", "solid MgTe from the Materials Project"]}, "capture_of_a_carrier": {"charge_before": 0, "captures": "electron", "zero_phonon_line_eV": 0.99, "relaxation_energy_eV": 0.86, "mean_phonon_energy_meV": 17, "huang_rhys_factor": 50.4, "classical_barrier_to_nonradiative_capture_eV": 0.01, "emission_peak_if_radiative_eV": null, "emission_width_at_300_K_eV": null}}, "ground_state": {"method": "r²SCAN+rVV10", "program": "our DFT code", "energy_above_hull_meV_per_atom": 72, "magnetic_order": "none"}, "notes_on_the_results": {"notes": ["Aligned by the mean electrostatic potential, HSE06's valence-band top lies 0.24 eV below r²SCAN+rVV10's, and its conduction-band bottom 0.10 eV above r²SCAN+rVV10's, whose gap is 1.48 eV with the supercell's settings. These values leave out spin–orbit coupling, which narrows the ground state's gap by 0.26 eV. Unless it is said below, a deep level stays put while those edges move, so its depth changes by that edge's shift.", "The level (+1/−1) takes more than one electron at once (negative U), and there the charge 0 lies 0.23 eV higher.", "At a charge of +1, it has 2 Mg at 1.93 Å, where Se had 3 Mg at 2.63 Å and 1 Cd at 2.65 Å (of which 1 Mg is now 4.42 Å away and 1 Cd is now 4.00 Å away), and lies 1.0 Å off the site, and one Mg atom has moved 0.9 Å away from the defect's site. At a charge of −1, it has 2 Mg at 1.92 Å, where Se had 3 Mg at 2.63 Å and 1 Cd at 2.65 Å (of which 1 Mg is now 3.95 Å away and 1 Cd is now 3.09 Å away), and lies 1.5 Å off the site, and one Cd atom has moved 1.1 Å towards the defect's site.", "These energies put the crystal 72 meV per atom above its competing phases of other formulas, so it is taken as level with them, which narrows the chemical potentials' range or fixes them.", "At a charge of 0 the defect can capture an electron from the conduction-band bottom, which frees 0.99 eV. The atoms then move, by 7.9 amu^½ Å in mass-weighted distance, and give 0.86 eV to phonons, so the emission peaks at 0.14 eV. Of that relaxation, 0.10 eV is the correction for the cell's size, mostly for the ions' polarisation beyond it. The motion and its forces are only those within the cell. By the forces that set off that motion, the phonons' mean energy is 17 meV, and so the Huang–Rhys factor is 50. That makes the band 0.28 eV wide at half its height in the cold, and 0.51 eV at 300 K. The two states' parabolas cross 0.01 eV up, which is the classical barrier to capture without light. Any error in HSE06's gap passes into these energies. This capture is at the level (0/−1), 0.83 eV above the valence-band top and 0.99 eV below the conduction-band bottom. That isn't among the levels above, since the state at a charge of 0 misses being stable by 0.23 eV where it comes nearest. In that state, with one unpaired electron and 35% of the atoms' spin on one Cd, it has 2 Mg at 1.94 Å, where Se had 3 Mg at 2.63 Å and 1 Cd at 2.65 Å (of which 1 Mg is now 3.90 Å away and 1 Cd is now 3.18 Å away), and lies 1.2 Å off the site. Stiff modes rule the phonons' mean energy, so the Huang–Rhys factor is a lower bound. By these energies so much of what the capture frees goes to phonons that it would hardly give light, so its peak and width are only for information. In our tests in GaN, this method's emission peaks were 0.15 to 0.9 eV too low.", "F₂ is taken as no richer than at 1000 K and 1 bar, and all else is at 0 K. No growth is in equilibrium with so unstable a crystal. Its own atoms' chemical potentials are on average 0.07 eV higher than those that are used, and one element's may be many times that, which would shift the formation energies, but not the levels."], "on_the_method": {"known_error": "Twenty donors' levels were 0.15 eV from measured ones on average, but the seven deeper than 0.1 eV were 0.4 off and the worst 1.4; formation energies were 0.5 eV off for Schottky and Frenkel pairs, nearly all in halides, and a like calculation of neutral oxygen vacancies was 0.8 eV off."}}, "run_times": {"this_property": ["Our DFT code, r²SCAN single point, 2 runs (4 atoms): 7 s (108 k-points) and 10 s (338 k-points) on 4 vCPUs (AMD EPYC).", "Our DFT code, r²SCAN single point with band energies, 2 runs (4 atoms, 108 k-points): 6 s (bands at 3 k-points) and 11 s (bands at 68 k-points) on 4 vCPUs (AMD EPYC).", "Our DFT code, HSE06 single point (4 atoms, 108 k-points): 18 s on 16 vCPUs (AMD EPYC).", "Our DFT code, r²SCAN single point with band energies (4 atoms, 196 k-points, bands at 4 k-points): 11 s on 4 vCPUs (Intel Xeon Platinum 8124M).", "Our DFT code, r²SCAN DFPT Γ-point phonons, permittivity and Born charges with their ground state (4 atoms, 108 k-points, 256-point k-mesh for the density and further k-points of its own for the field's response): 78 s on 4 vCPUs (Intel Xeon 6975P-C).", "pydefect, finite-size charge corrections, 14 runs: 2 to 3 s each on 4 vCPUs, summing to 29 s.", "Its runs, timed or not, include those on the perfect crystal, and any on an element, but not those behind its hull of competing phases."]}}